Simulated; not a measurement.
{"formula": "Ga3Cl7", "space_group": "Pna2_1", "property": "surface energy and band edges", "of": {"face": "(0 0 1)", "terminations": ["Cl, with Cl at 0.96 Å beneath it as cut", "Cl, with Cl at 1.01 Å beneath it as cut"]}, "method": {"name": "r²SCAN+rVV10 on a slab", "program": "dft"}, "notes": ["The cut isn't flat, but goes round some atoms.", "The cut breaks 4.0 Ga–Cl (3.08 to 3.14 Å) bonds per nm², for the two new faces together.", "The slab's two sides differ, so its energy and stress are their means, and any pair of numbers is in the order of the terminations.", "The slab is bare and stoichiometric. A learned potential (PET-OMat) chose its cut.", "The remaining notes are on the crystal's structure and ground state.", "The gap of a halide in r²SCAN+rVV10 is typically 25 to 35% too narrow, by our tests."], "caution": "Some of these results are doubtful; see the notes after them.", "values": {"mean_surface_energy_J_per_m2": null, "ionisation_energy_eV": null, "electron_affinity_eV": null}, "structure": {"cell": {"a": 11.651, "b": 8.671, "c": 10.446}, "sites": [["Ga", "4a", 0.0956, 0.1376, 0], ["Ga", "4a", 0.1151, 0.6217, 0.1088], ["Ga", "4a", 0.1757, 0.0741, 0.345], ["Cl", "4a", 0.0011, 0.8067, 0.1621], ["Cl", "4a", 0.0177, 0.1797, 0.28], ["Cl", "4a", 0.0324, 0.4555, -0.0175], ["Cl", "4a", 0.1542, 0.8713, 0.465], ["Cl", "4a", 0.2161, 0.5235, 0.2586], ["Cl", "4a", 0.2064, 0.545, 0.6886], ["Cl", "4a", 0.2427, 0.7522, -0.022]], "relaxed_in": "r²SCAN+rVV10", "starting_structure": "a measured one from the Crystallography Open Database", "slab": {"atoms": 80, "thickness_A": 20.9, "surface_cell": {"a": 8.67, "b": 11.65, "gamma": 90.0}}}, "ground_state": {"method": "r²SCAN+rVV10", "program": "dft", "energy_above_hull_meV_per_atom": 14, "magnetic_order": "none"}, "notes_on_the_results": {"notes": ["As cut, the slab has an electric field inside, from a polar cut or from charge that passes between its sides, and it wasn't relaxed. Another termination of this face needn't have one. Such a field tilts a slab's levels, and makes its energy depend on its thickness. So its figures are unreliable, and none is given as a value.", "The remaining notes are on the crystal's structure and ground state.", "The crystal's relaxation moved far from the starting structure.", "Its volume ends 5% smaller than in the measured structure from which it began, which is beyond the usual error."], "on_the_method": {"known_error": "None applies, since it gives no value."}}, "run_times": {"this_property": ["The learned potential PET-OMat, first guess at the structure, which DFT may not use (40 atoms): 12 s on 4 vCPUs (Intel Xeon).", "The learned potential PET-OMat, screening and relaxations of candidate slabs, 4 runs (at most 128 atoms): from 2.1 min (1 face) to 11 min (13 faces) on 16 vCPUs (AMD EPYC), summing to 20 min.", "r²SCAN+rVV10 relaxation in a fixed cell, 7 runs (4 k-points, cell with vacuum): from 15 s (40 atoms, 6 steps) to 5.5 min (120 atoms, 9 steps) on 16 vCPUs, summing to 18 min.", "r²SCAN+rVV10 single point, 14 runs: from 17 s (40 atoms, 16 k-points) to 2.0 min (80 atoms, 6 k-points, cell with vacuum) on 16 vCPUs, summing to 11 min.", "r²SCAN+rVV10 single point with band energies, 4 runs: from 11 s (40 atoms, 8 k-points, bands at 1 k-point) to 7.8 min (120 atoms, 4 k-points, bands at 14 k-points, cell with vacuum) on 16 vCPUs (Intel Xeon), summing to 17 min.", "HSE06 single point with band energies (40 atoms, 4 k-points, bands at 1 k-point): 26 s on 32 vCPUs (Intel Xeon).", "HSE06 single point (40 atoms, 4 k-points, cell with vacuum): 1.8 min on 16 vCPUs (Intel Xeon).", "Together these used 18 vCPU-hours.", "These runs were for 6 cuts of its faces together."]}}